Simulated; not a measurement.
{"formula": "Zn2GeO4", "space_group": "P4_122", "property": "lattice thermal conductivity", "of": {"temperature_K": 300}, "method": {"name": "the phonons' Boltzmann equation with three-phonon, four-phonon and isotope scattering, and wave-like tunnelling between branches, on forces from r²SCAN", "program": "The DFT code, phono3py 4.13 and FourPhonon 1.3, with our own scripts for the force constants", "known_error": "In our test of r²SCAN near 300 K on 44 crystals that are bonded in three dimensions, it lay typically 13% above single crystals' measured values and 50% above polycrystals', and one in ten was off by a factor of 2."}, "notes": ["The conductivity is a mean over directions, for the perfect lattice as it is at 0 K, whether or not that survives to this temperature.", "The force constants were fitted to the forces in 50 randomly displaced supercells, with Born charges found by perturbation theory with r²SCAN.", "The strongest bonds set the cubic forces' share, which says little of a loosely held atom.", "The carriers' medians are weighted by the heat that each mode carries, and that of the free path needn't be the product of the other two. These medians follow whichever modes still carry the heat, so more scattering can raise them.", "Branches are counted from the lowest at each wavevector.", "The phonons' mesh has 245 wavevectors, and a listed mode's share of the heat is that of all its equivalent wavevectors together. The modes nearest Γ also stand for the longer waves that the mesh misses, so their shares, and those of the lowest frequencies, depend on the mesh.", "Tunnelling between branches is in the conductivity, and is left out of the shares of the heat and of the medians.", "The crystal is taken as perfectly ordered, and any mixing of its elements on one kind of site, as in a solid solution, would usually lower the conductivity, and greatly if their masses differ widely.", "An element's sites are numbered in the order in which the structure lists them.", "Wavevectors q are in the reciprocal axes of the conventional cell.", "The remaining notes are on the crystal's structure and ground state.", "The gap of an oxide of Zn, Cd, In or tetravalent Sn in r²SCAN is often half the real one."], "structure": {"cell": {"a": 5.935, "c": 8.256}, "sites": [["Zn", "4a", 0, 0.2427, 0], ["Zn", "4c", 0.2513, 0.2513, 0.375], ["Ge", "4b", 0.5, 0.2476, 0], ["O", "8d", 0.0326, 0.271, 0.7466], ["O", "8d", 0.2707, 0.4816, 0.9805]], "relaxed_in": "r²SCAN", "starting_structure": "a calculated one from the Open Quantum Materials Database"}, "values": {"conductivity_W_per_m_K": 11, "conductivity_by_axis_W_per_m_K": {"a": 11, "b": 11, "c": 12}, "isotopically_pure_conductivity_W_per_m_K": 11, "conductivity_in_100_nm_grains_W_per_m_K": 5.0, "conductivity_by_axis_within_one_100_nm_grain_W_per_m_K": {"a": 4.8, "b": 4.8, "c": 5.3}, "frequency_below_which_heat_is_carried_in_100_nm_grains_cm-1": {"50%": 73, "90%": 187}, "percent_of_heat_by_the_lowest_three_branches_in_100_nm_grains": 75, "lattice_thermal_diffusivity_mm2_per_s": 3.7, "isochoric_heat_capacity_MJ_per_m3_K": 3.02, "heat_carriers": {"median_free_path_nm": 150, "median_speed_km_per_s": 3.7, "median_lifetime_ps": 32, "percent_of_heat_capacity_that_carries_half_the_heat": 0.27}, "frequency_below_which_heat_is_carried_cm-1": {"50%": 57, "90%": 101}, "percent_of_heat_by_frequency_cm-1": {"0 to 40": 28, "40 to 60": 27, "60 to 80": 18, "80 to 100": 17, "100 to 120": 3, "120 to 140": 2, "140 to 160": 1, "160 to 180": 1, "over 180": 5}, "percent_of_heat_by_branch": {"1": 27, "2": 34, "3": 28, "4": 2, "5": 1, "6": 0, "7 to 84": 8}, "modes_that_carry_the_most_heat": [{"branch": 3, "at": "q = (1/7, 0, 0)", "equivalent_wavevectors": 4, "frequency_cm-1": 57, "speed_km_per_s": 6.9, "lifetime_ps": 44, "percent_of_heat": 8.3}, {"branch": 2, "at": "q = (1/7, 0, 0)", "equivalent_wavevectors": 4, "frequency_cm-1": 33, "speed_km_per_s": 4.0, "lifetime_ps": 130, "percent_of_heat": 8.3}, {"branch": 3, "at": "q = (1/7, 0, 1/5)", "equivalent_wavevectors": 8, "frequency_cm-1": 81, "speed_km_per_s": 6.7, "lifetime_ps": 25, "percent_of_heat": 7.7}, {"branch": 2, "at": "q = (1/7, 0, 1/5)", "equivalent_wavevectors": 8, "frequency_cm-1": 40, "speed_km_per_s": 3.5, "lifetime_ps": 56, "percent_of_heat": 4.7}, {"branch": 1, "at": "q = (0, 0, 1/5)", "equivalent_wavevectors": 2, "frequency_cm-1": 32, "speed_km_per_s": 4.0, "lifetime_ps": 140, "percent_of_heat": 4.6}, {"branch": 2, "at": "q = (0, 0, 1/5)", "equivalent_wavevectors": 2, "frequency_cm-1": 34, "speed_km_per_s": 3.9, "lifetime_ps": 120, "percent_of_heat": 3.9}, {"branch": 3, "at": "q = (0, 0, 1/5)", "equivalent_wavevectors": 2, "frequency_cm-1": 50, "speed_km_per_s": 6.1, "lifetime_ps": 51, "percent_of_heat": 3.8}, {"branch": 1, "at": "q = (1/7, 1/7, 0)", "equivalent_wavevectors": 4, "frequency_cm-1": 46, "speed_km_per_s": 3.8, "lifetime_ps": 67, "percent_of_heat": 3.3}], "heat_capacity_weighted_anharmonic_linewidth_percent_of_frequency": 2.1, "cubic_forces_at_classical_thermal_displacements_percent_of_harmonic": 14, "four_phonon_percent_of_heat_carrying_phonons_scattering": 5, "tunnelling_percent_of_conductivity": 5}, "ground_state": {"method": "r²SCAN", "program": "dft", "energy_above_hull_meV_per_atom": 0, "magnetic_order": "none"}, "notes_on_the_results": {"notes": ["The conductivity would be 5% higher without four-phonon scattering, and unchanged in the relaxation-time approximation.", "Our own correction for the longest sound waves, which phono3py's mesh samples poorly, gives 22% of the conductivity.", "The grains' walls are taken to scatter every phonon. The conductivity in grains includes 0.58 W/(m K) of tunnelling, which was calculated again with the walls' scattering added to the modes' widths. The values by axis within one grain include tunnelling.", "Tunnelling isn't calculated again for the mean values without four-phonon scattering and with one isotope of each element, but is held at 0.57 W/(m K).", "By the fitted force constants, the lowest optical mode at Γ is 110 cm⁻¹, with 60% of its kinetic energy on Zn (48% on Zn1 and 12% on Zn2), 27% on Ge and 13% on O; and the lowest mode of the waves that double the cell, at Z, is 76 cm⁻¹, moving the atoms mostly perpendicular to c, with 57% of its kinetic energy on Zn (31% on Zn1 and 26% on Zn2), 23% on Ge and 19% on O (11% on O1). A mode can be low because its atoms are heavy, so these shares needn't show which atom is held most loosely.", "A separate calculation of its harmonic spectrum, by frozen waves, found no imaginary mode at its own wavevectors."]}, "run_times": {"this_property": ["Drawing of randomly displaced supercells: 2 s on 4 vCPUs (AMD EPYC).", "r²SCAN single point, 54 runs: from 9 s (84 atoms, 4 k-points) to 45 s (140 atoms, 2×2×2 k-mesh) on 16 vCPUs (AMD EPYC), summing to 15 min.", "r²SCAN DFPT permittivity and Born charges with their ground state (28 atoms, 64 k-points, further k-points of its own for the field's response): 41 s on 16 vCPUs (AMD EPYC).", "phono3py and FourPhonon, phonon Boltzmann transport with three-phonon scattering and randomly sampled four-phonon processes, after a fit of force constants to given forces (28 atoms, 245 three-phonon q-points): 3.9 min on 16 vCPUs (Intel Xeon).", "Together these used 5.2 vCPU-hours."]}}